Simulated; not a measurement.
{"formula": "BaAu3Sn", "space_group": "P4/nmm", "property": "Mössbauer parameters", "of": {"nucleus": "197Au"}, "method": {"name": "r²SCAN", "program": "dft", "known_error": "Those of linear gold(I) were 11 to 38% too small, and those of square-planar gold(III) up to 1.9 mm/s off, most of all where the measured one is near zero."}, "notes": ["Spin–orbit coupling is left out, which can move the gradients at and beside Au and Sn. In our tests it moved some heavy elements' by next to nothing, and Bi's in Bi₂Se₃ by over half.", "The line was fitted to shifts from −1.47 to +2.45 mm/s, so one outside that range may be further off."], "values": {"sites": {"Au1": {"isomer_shift_mm_per_s": null, "quadrupole_splitting_mm_per_s": -1.61, "Vzz_1e21_V_per_m2": -15.1, "asymmetry": 0, "Vzz_axis": "along c (towards a neighbouring Sn)"}, "Au2": {"isomer_shift_mm_per_s": null, "quadrupole_splitting_mm_per_s": -2.57, "Vzz_1e21_V_per_m2": -22.0, "asymmetry": 0.8, "Vzz_axis": "towards a neighbouring Sn"}}}, "structure": {"origin_choice": 2, "cell": {"a": 6.732, "c": 5.676}, "sites": [["Ba", "2a", 0.75, 0.25, 0], ["Au", "2c", 0.25, 0.25, 0.2086], ["Au", "4e", 0, 0, 0.5], ["Sn", "2c", 0.25, 0.25, 0.7365]], "relaxed_in": "r²SCAN", "starting_structure": "a guess, made by putting other elements into a structure that a learned potential had relaxed, and scaling its cell"}, "ground_state": {"method": "r²SCAN", "program": "dft", "energy_above_hull_meV_per_atom": 13, "magnetic_order": "none"}, "notes_on_the_results": {"notes": ["The parameters are for atoms at rest. Velocities are for the γ ray of 77.3 keV. The splitting has the sign of eQVzz, for the ground level's tabulated quadrupole moment Q of +547 mb (Stone, IAEA, INDC(NDS)-0833, 2021). A site's number counts its element's sites in the structure's order.", "At Au1 the isomer shift comes out as +3.32 mm/s.", "At Au2 the isomer shift comes out as +2.98 mm/s.", "By Löwdin's projections in the DFT code, Au1's d orbitals hold 9.71 electrons, and dxy + dx²−y² − (dxz + dyz)/2 − dz² is +0.05, with z along the axis of Vzz; Au2's d orbitals hold 9.73 electrons, and dxy + dx²−y² − (dxz + dyz)/2 − dz² is +0.09, with z along the axis of Vzz. These counts move charge from anions to cations, so they compare only between sites with like neighbours, and to about 0.03 electron. A positive imbalance makes Vzz more positive, but uneven p orbitals, which aren't counted, often outweigh it.", "The isomer shift is against a source in Pt, from the density at the nucleus by a straight line that is fitted to the measured shifts of 12 sites. It misses those by nearly a fifth of their range, so the shift isn't given as a value."]}, "run_times": {"this_property": ["r²SCAN single point with electric field gradients (10 atoms, 1,440 k-points): 88 s on 4 vCPUs (Intel Xeon).", "r²SCAN single point with electric field gradients on a coarser k-mesh as a check (10 atoms, 700 k-points): 43 s on 4 vCPUs (Intel Xeon).", "r²SCAN single point (10 atoms, 360 k-points): 43 s on 4 vCPUs (Intel Xeon).", "Together these used 12 vCPU-minutes."]}}